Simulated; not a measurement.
{"formula": "SrLa2In9", "space_group": "P4/mmm", "property": "optical response and colour of a metal", "method": {"name": "r²SCAN", "program": "dft", "known_error": "In our tests on 21 metals, its reflectance near 633 nm missed the measured one by 4 percentage points in the median, but by 19 to 28 in copper, TiN and AuAl₂, and in an earlier test by 38 in VN."}, "notes": ["The spectrum is that of independent particles, without local fields or spin–orbit coupling. The free electrons' damping isn't calculated, but taken as 0.1 eV. The transitions between bands are smeared by 0.1 eV, and their lifetimes, which would smooth peaks and dips, are left out.", "A reflectance is a flat surface's at normal incidence, and the colour is that of its mirror reflection in daylight. They and ε are means over polarisations. The film is free-standing and has that mean ε, and the sunlight is AM1.5G. The sphere is far smaller than the wavelength, and a value for a range is a mean over photon energy.", "r²SCAN misplaces the f levels of La, so the transitions from or to them are unreliable.", "The lowest plasmon is taken as the first energy at which ε₁ rises through zero with an ε₂ under 2, or under 5 if that zero is sharp. The strongest peak of energy loss can lie far higher. Over 8 eV ε₁ often grazes zero, so the plasmon can be many eV wide, and another zero could have counted. Its energy hasn't been tested against measurement."], "values": {"unscreened_plasma_energy_of_free_electrons_eV": 5.43, "least_unscreened_plasma_energy_over_polarisations_eV": 5.35, "polarisation_of_plasmon_and_onset": "none, as they are those of the mean ε", "lowest_plasmon_eV": 11.63, "interband_onset_eV": null, "reflectance_percent": {"450 nm": 72, "550 nm": 77, "633 nm": 77, "650 nm": 77}, "permittivity_at_633_nm": {"ε1": -21, "ε2": 20}, "interband_ε2": {"0.5 eV": 47, "0.75 eV": 49, "1 eV": 53, "1.25 eV": 44, "1.5 eV": 38, "2 eV": 18, "3 eV": 6.2, "5 eV": 5.8}, "plasmonic_quality_−ε1/ε2_at_633_nm": 1.1, "colour_CIELAB": {"L*": 90, "a*": -2, "b*": 4, "C*": 4}, "sunlight_absorbed_by_an_opaque_piece_percent": 25, "daylight_through_a_10_nm_film_percent": 23, "width_of_hyperbolic_range_eV": 0.0, "absorption_of_a_small_sphere_in_water_um2_per_um3": {"400 to 700 nm": 17, "700 to 1350 nm": 2.8}, "mean_interband_ε2_from_800_to_2500_nm": 47}, "structure": {"cell": {"a": 4.777, "c": 14.375}, "sites": [["Sr", "1a", 0, 0, 0], ["La", "2g", 0, 0, 0.3354], ["In", "1c", 0.5, 0.5, 0], ["In", "2e", 0, 0.5, 0.5], ["In", "2h", 0.5, 0.5, 0.3343], ["In", "4i", 0, 0.5, 0.1682]], "relaxed_in": "r²SCAN", "starting_structure": "a calculated one from the Alexandria database"}, "ground_state": {"method": "r²SCAN", "program": "dft", "energy_above_hull_meV_per_atom": 44, "magnetic_order": "none"}, "notes_on_the_results": {"notes": ["The free electrons' plasma energy is 5.43 eV (5.5 across c and 5.3 along c). With the transitions between bands, the lowest plasmon lies at 11.63 eV, where the mean ε₁ rises through zero and ε₂, with the free electrons' part, is 0.19.", "The mean ε₂ of the transitions between bands is already over 1 at 0.3 eV, the lowest energy that is looked at, so no onset is given. A clear window, in which it stays under 1 just above the plasmon, is looked for only where the plasmon lies under 5 eV.", "The absorption of a small sphere of it in water has no strong, clear peak between 0.5 and 5 eV, but rises to 92 μm² per μm³ by 5 eV. The sphere's plasmon needs ε₁ near −3.5 and a small ε₂."]}, "run_times": {"this_property": ["r²SCAN single point with independent-particle optics (12 atoms, 243 k-points, 196 bands, k·p interpolation between the k-points): 2.5 min on 4 vCPUs (AMD EPYC)."]}}